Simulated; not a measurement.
{"material": "Zr₅Ge₃ on GaP(110)", "family": "metallic compounds on III–V and II–VI semiconductors", "design": {"semiconductor": "GaP", "face": "(110)", "contact": "Zr5Ge3"}, "name": "Zr₅Ge₃ on GaP(110)", "semiconductor": "GaP", "semiconductor_face": "(110)", "contact": "Zr5Ge3", "contact_structure": "Mn₅Si₃ type", "contact_space_group": "P6_3/mcm", "spin": "none, so any magnetic order is left out", "terminating_element": null, "segregated_element": null, "method": "Periodic cells of alternating semiconductor and contact, each with two interfaces and its own orientation of the contact, which takes the strain. The learned potential PET-MAD chose each cell's endings and arrangement. Our DFT code then relaxed all but the semiconductor's middle in r²SCAN (PAW, 480 eV). A barrier joins r²SCAN's Fermi level to the bulk's HSE06 band edges through the electrostatic potential in that middle, with spin–orbit coupling in the valence edge. It and the interface energy are means of the cell's two interfaces. The interface energy is against the bulk semiconductor and the strained contact, whose strain energy is the learned potential's, at the chemical potentials given, which are in the middle of any range that is left free, and against the pure element for any added atoms. That with no reservoir has each cell at the potentials that favour it least, of those that the two crystals allow. A relaxation has settled once its forces are under 0.12 eV/Å and the next step promises under 0.03 eV, or once they are under 0.35 eV/Å and two steps have gained under 0.03 eV.", "check_against_measurements": {"summary": "This method failed its comparison with measurements on such contacts. Against 47 published barriers of cleanly laid contacts on III–V crystals, nearly all pure metals and two on an antimony-covered face, it was 0.30 eV off (root mean square), and 0.19 eV too low on average. The difference between two contacts on one crystal was 0.22 eV off, which is worse than the 0.17 eV of predicting none, though the difference between two semiconductors under one metal did beat that. These compounds, the ordered alloys and interface energies are unchecked. So these values are this method's, and aren't known to be a real contact's.", "properties": {}}, "notes": ["every interface is clean and at 0 K; the search lets the outer 3 to 4 Å of each crystal mix, which for a reactive metal can take up most or all of the contact, as that may be only 11 Å thick", "the search is short and can miss the lowest arrangement, and the barriers have no image lowering or band bending", "the k-mesh is shifted to leave out the zone's centre, so states at a band's very edge aren't sampled; a negative barrier means that the Fermi level lies in the band, and its size is rough", "VASP supplied the band edges' small steps from the k-mesh to the true extrema, and the spin–orbit shift"], "caution": "Some of these results are doubtful; see the notes after them.", "electron_barrier_eV": 0.77, "hole_barrier_eV": 1.47, "hse06_band_gap_eV": 2.23, "interface_energy_J_per_m2": 0.21, "interface_energy_with_no_reservoir_J_per_m2": 1.32, "values_are": "means over the cells", "cells_without_a_result": 0, "barrier_standard_error_eV": 0.14, "barrier_standard_error_is": "from the 0.14 eV by which such a contact's cells usually scatter", "chemical_potentials_against_the_elements_eV": {"Ga": -0.53, "P": -0.53, "Zr": -0.71, "Ge": -1.18}, "cells": [{"contact_face": "(10-10)", "contact_strains_percent": [-2.9, -4.7], "area_angstrom2": 42.0, "formula": "Ga24Ge12P27Zr26", "electron_barrier_eV": 0.77, "hole_barrier_eV": 1.47, "interface_energy_J_per_m2": 0.21, "rough_electron_barriers_at_the_semiconductors_upper_and_lower_faces_from_the_field_in_its_middle_eV": [0.87, 0.67], "depth_of_the_deepest_atom_whose_bonding_differs_from_the_bulks_angstrom": 3.9, "k_mesh": [6, 4, 1], "largest_force_eV_per_angstrom": 0.079, "relaxation_settled": true, "thickest_mixed_layer_angstrom": 3.1, "contact_atoms": 38, "contact_atoms_over_3.6_angstrom_from_the_semiconductors": 22, "structure_from_the_learned_potential": {"lattice_angstrom": [[0.0, 5.45, 0.0], [-7.707, 0.0, 0.0], [-1.304, -2.391, 40.923]], "species": ["Ge", "Ge", "Zr", "Zr", "Zr", "Zr", "P", "Ga", "Zr", "Zr", "P", "Zr", "P", "Ga", "P", "Ga", "Ga", "Ga", "P", "P", "Ga", "P", "Ga", "P", "Ga", "P", "Ga", "P", "Ga", "P", "Ga", "P", "Ga", "P", "Ga", "P", "Ga", "P", "Ga", "P", "Ga", "P", "Ga", "P", "Ga", "P", "Ga", "P", "P", "Ga", "P", "Ga", "Ga", "P", "Ga", "P", "Zr", "Zr", "P", "P", "Zr", "P", "Ga", "Zr", "Ge", "Ge", "Zr", "Zr", "Zr", "Zr", "Zr", "Ge", "Ge", "Ge", "Ge", "Zr", "Zr", "Zr", "Zr", "Zr", "Zr", "Ge", "Ge", "Zr", "Zr", "Zr", "Zr", "Ge", "Ge"], "cartesian_positions_angstrom": [[-1.564, 2.816, -14.798], [-4.563, 5.564, -14.775], [-6.911, 1.476, -14.377], [-6.92, 4.187, -14.365], [-2.069, 5.558, -13.861], [-4.03, 2.821, -13.794], [-0.117, 5.506, -12.247], [-5.99, 2.95, -12.072], [-5.183, 5.662, -11.907], [-1.022, 2.735, -11.89], [-2.979, 4.329, -11.814], [-3.962, 2.732, -10.155], [-6.437, 1.874, -9.984], [-7.715, 5.272, -9.78], [-1.774, 1.44, -9.601], [-3.75, 5.519, -9.574], [-5.858, 2.713, -7.748], [-1.793, 2.708, -7.64], [-3.803, 4.019, -7.716], [-7.677, 4.169, -7.674], [-3.863, -0.001, -5.765], [-5.774, 1.367, -5.824], [0.008, 0.021, -5.74], [-1.929, 1.346, -5.758], [-1.927, 2.725, -3.854], [-3.854, 4.088, -3.854], [-5.781, 2.725, -3.854], [0.0, 4.088, -3.854], [0.0, 0.0, -1.927], [-1.927, 1.362, -1.927], [-3.854, 0.0, -1.927], [-5.781, 1.362, -1.927], [-5.781, 2.725, 0.0], [0.0, 4.088, 0.0], [-1.927, 2.725, 0.0], [-3.854, 4.088, 0.0], [-3.854, 0.0, 1.927], [-5.781, 1.362, 1.927], [0.0, 0.0, 1.927], [-1.927, 1.362, 1.927], [-1.927, 2.725, 3.854], [-3.854, 4.088, 3.854], [-5.781, 2.725, 3.854], [0.0, 4.088, 3.854], [0.014, 0.011, 5.747], [-1.936, 1.326, 5.766], [-3.879, 0.0, 5.78], [-5.777, 1.384, 5.802], [-0.027, 4.15, 7.67], [-1.843, 2.713, 7.629], [-3.81, 4.038, 7.765], [-5.885, 2.734, 7.726], [-3.693, 5.637, 9.596], [-5.87, 1.121, 9.545], [-0.262, 5.163, 9.854], [-1.832, 1.681, 9.739], [-4.18, 2.983, 10.378], [-1.057, 3.257, 11.901], [-3.304, 4.736, 11.965], [-6.122, 3.342, 12.073], [-5.665, 0.63, 12.252], [-0.581, 0.55, 12.522], [-3.721, 2.72, 13.448], [-2.479, 0.27, 14.282], [-1.332, 3.098, 14.598], [-7.275, 0.496, 14.633], [-6.248, 3.226, 14.653], [-3.395, 3.143, 16.384], [-5.369, 0.451, 16.45], [-0.526, 1.801, 16.92], [-0.527, 4.522, 16.904], [-5.853, 3.174, 17.379], [-2.886, 0.424, 17.283], [-1.996, 3.162, 18.938], [-6.747, 0.437, 18.945], [-4.361, 4.526, 19.375], [-4.359, 1.795, 19.373], [-7.223, 3.161, 19.906], [-1.525, 0.43, 19.883], [-2.339, 3.156, 21.735], [-6.397, 0.434, 21.74], [-5.199, 3.16, 21.744], [-3.532, 0.436, 21.745], [-7.216, 3.164, 23.581], [-1.51, 0.428, 23.58], [-4.366, 1.799, 24.114], [-4.366, 4.523, 24.111], [-1.99, 3.154, 24.53], [-6.733, 0.443, 24.548]]}, "structure_relaxed_in_r2scan": {"lattice_angstrom": [[0.0, 5.45, 0.0], [-7.707, 0.0, 0.0], [-1.244, -2.38, 40.92]], "species": ["Ge", "Ge", "Zr", "Zr", "Zr", "Zr", "P", "Ga", "Zr", "Zr", "P", "Zr", "P", "Ga", "P", "Ga", "Ga", "Ga", "P", "P", "Ga", "P", "Ga", "P", "Ga", "P", "Ga", "P", "Ga", "P", "Ga", "P", "Ga", "P", "Ga", "P", "Ga", "P", "Ga", "P", "Ga", "P", "Ga", "P", "Ga", "P", "Ga", "P", "P", "Ga", "P", "Ga", "Ga", "P", "Ga", "P", "Zr", "Zr", "P", "P", "Zr", "P", "Ga", "Zr", "Ge", "Ge", "Zr", "Zr", "Zr", "Zr", "Zr", "Ge", "Ge", "Ge", "Ge", "Zr", "Zr", "Zr", "Zr", "Zr", "Zr", "Ge", "Ge", "Zr", "Zr", "Zr", "Zr", "Ge", "Ge"], "cartesian_positions_angstrom": [[-1.591, 2.818, -14.812], [-4.605, 5.571, -14.762], [-6.959, 1.474, -14.376], [-6.956, 4.185, -14.374], [-2.105, 5.563, -13.858], [-4.051, 2.809, -13.773], [-0.139, 5.48, -12.269], [-6.049, 2.968, -12.088], [-5.212, 5.688, -11.852], [-1.088, 2.714, -11.936], [-3.018, 4.329, -11.825], [-3.962, 2.711, -10.185], [-6.5, 2.053, -10.001], [-7.533, 5.367, -9.772], [-1.785, 1.38, -9.63], [-3.85, 5.529, -9.481], [-5.806, 2.74, -7.748], [-1.774, 2.691, -7.696], [-3.767, 4.027, -7.689], [-7.656, 4.165, -7.695], [-3.851, 0.006, -5.771], [-5.772, 1.367, -5.821], [0.006, 0.019, -5.76], [-1.918, 1.358, -5.766], [-1.927, 2.725, -3.854], [-3.854, 4.088, -3.854], [-5.781, 2.725, -3.854], [0.0, 4.088, -3.854], [0.0, 0.0, -1.927], [-1.927, 1.362, -1.927], [-3.854, 0.0, -1.927], [-5.781, 1.362, -1.927], [-5.781, 2.725, 0.0], [0.0, 4.088, 0.0], [-1.927, 2.725, 0.0], [-3.854, 4.088, 0.0], [-3.854, 0.0, 1.927], [-5.781, 1.362, 1.927], [0.0, 0.0, 1.927], [-1.927, 1.362, 1.927], [-1.927, 2.725, 3.854], [-3.854, 4.088, 3.854], [-5.781, 2.725, 3.854], [0.0, 4.088, 3.854], [-0.0, 0.011, 5.76], [-1.949, 1.331, 5.763], [-3.892, -0.001, 5.786], [-5.79, 1.384, 5.802], [-0.047, 4.131, 7.658], [-1.882, 2.707, 7.655], [-3.838, 4.054, 7.739], [-5.903, 2.716, 7.762], [-3.743, 5.663, 9.563], [-5.91, 1.117, 9.58], [-0.292, 5.078, 9.878], [-1.876, 1.668, 9.752], [-4.217, 3.04, 10.416], [-1.089, 3.26, 11.954], [-3.288, 4.725, 11.997], [-6.118, 3.415, 12.103], [-5.588, 0.736, 12.295], [-0.538, 0.535, 12.511], [-3.731, 2.744, 13.508], [-2.428, 0.252, 14.286], [-1.3, 3.089, 14.642], [-7.263, 0.549, 14.641], [-6.224, 3.27, 14.69], [-3.362, 3.16, 16.427], [-5.35, 0.472, 16.462], [-0.496, 1.82, 16.966], [-0.514, 4.54, 16.905], [-5.836, 3.202, 17.41], [-2.859, 0.444, 17.301], [-1.973, 3.185, 18.979], [-6.72, 0.433, 18.976], [-4.335, 4.541, 19.408], [-4.344, 1.811, 19.379], [-7.193, 3.164, 19.935], [-1.506, 0.451, 19.904], [-2.342, 3.174, 21.752], [-6.353, 0.437, 21.753], [-5.175, 3.159, 21.761], [-3.514, 0.459, 21.757], [-7.19, 3.166, 23.588], [-1.481, 0.442, 23.566], [-4.35, 1.807, 24.143], [-4.337, 4.53, 24.119], [-1.969, 3.163, 24.515], [-6.705, 0.432, 24.538]]}}], "notes_on_the_results": {"notes": ["in cell 1 the two interfaces together are rich in the semiconductor's anions, as the search could choose among a face's endings and add atoms; a real contact with fewer to draw on could have another barrier", "in its cell the two crystals have mixed, so the interface isn't abrupt: the barrier there is that of the mixed layer found, and not of the contact's own crystal and face, and the interface energy includes the heat of that reaction, as far as this thin cell and short search let it go", "the search could add or remove atoms at the chemical potentials given, as if from a reservoir, and the interface energy includes what that gained; had the two crystals been their only source, with pure elements left over, the same cells would give 1.32 J/m², or less if those elements reacted in turn"]}, "run_times": ["structure search with the learned potential PET-MAD (89 atoms): 645 s on 16 vCPUs (AMD EPYC).", "r²SCAN relaxation in our DFT code (89 atoms): 137 s on 16 vCPUs (AMD EPYC).", "r²SCAN single point in our DFT code (89 atoms): 799 s on 16 vCPUs (Intel Xeon)."]}